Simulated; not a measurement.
{"formula": "Hg2PCl2", "space_group": "C2/m", "property": "relaxed structure and formation energy", "method": {"name": "r²SCAN+rVV10", "program": "dft", "known_error": "On compounds with a large volume per atom in our tests, it missed measured formation enthalpies by 0.06 eV per atom and volumes by 1.7% on average. Its competing phases and elements may have used one too. Put on one zero, their energies agreed within 0.13 meV per atom in nine of ten, but about one magnetic run in fifty ended in another state."}, "notes": ["The values with spin–orbit coupling rest on a further run, with no atom moved. All the others leave it out.", "The hull is built from a list of measured and predicted phases of these elements, in the same method. Most of those were relaxed by a learned potential and then loosely by DFT, which in a few left the potential's cell as it was.", "A label such as Hg1 counts that element's sites, in the structure's order.", "The gap in r²SCAN+rVV10 is typically 20 to 30% too narrow, by our tests."], "caution": "Some of these results are doubtful; see the notes after them.", "structure": {"cell": {"a": 8.66, "b": 7.97, "c": 7.685, "beta": 117.33}, "sites": [["Hg", "4e", 0.25, 0.25, 0], ["Hg", "4i", 0.2164, 0, 0.4281], ["P", "4i", 0.141, 0, 0.0858], ["Cl", "4h", 0, 0.2243, 0.5], ["Cl", "4i", 0.3946, 0, 0.7807]], "relaxed_in": "r²SCAN+rVV10", "before_relaxation": {"source": "a calculated one from the Materials Project", "space_group": "C2/m", "cell": {"a": 8.888, "b": 8.166, "c": 7.747, "beta": 116.58}, "sites": [["Hg", "4e", 0.25, 0.25, 0], ["Hg", "4i", 0.2067, 0, 0.4284], ["P", "4i", 0.1381, 0, 0.0843], ["Cl", "4h", 0, 0.2226, 0.5], ["Cl", "4i", 0.3925, 0, 0.7788]]}}, "values": {"formation_energy_eV_per_atom": -0.626, "energy_above_hull_meV_per_atom": 0, "cohesive_energy_eV_per_atom": 2.16, "band_gap_eV": 1.93, "gap_is_direct": false, "least_direct_gap_eV": 2.54, "density_g_per_cm3": 7.09, "volume_Å3_per_atom": 23.56, "magnetic_order": "none", "formation_energy_with_spin_orbit_eV_per_atom": -0.629, "band_gap_with_spin_orbit_eV": 1.89, "least_direct_gap_with_spin_orbit_eV": 2.51, "dimensions_of_bonding": 3, "is_polar": false, "nearest_neighbours_Å": {"P–P": 2.18, "Hg–P": 2.4, "Hg–Cl": 2.43}, "neighbours": {"Hg1": "2 P at 2.42 Å (180° apart) and 2 Cl at 3.21 Å [HgP₂Cl₂, flat, with angles of 86, 94 and 180°; 4 more Cl at 3.39 to 3.44 Å]", "Hg2": "1 P at 2.40 Å and 5 Cl (1 at 2.43, 2 at 2.82 and 2 at 3.15 Å)", "P": "1 P at 2.18 Å and 3 Hg (1 at 2.40 and 2 at 2.42 Å)", "Cl1": "4 Hg (2 at 2.82 and 2 at 3.15 Å)", "Cl2": "3 Hg (1 at 2.43 and 2 at 3.21 Å)"}, "shortest_distances_of_other_pairs_Å": {"Hg–Hg": 3.97}, "lowest_mixture_of_other_formulas": [{"formula": "Hg7P4Cl6", "space_group": "Pa-3", "share_of_atoms": 0.785, "formation_energy_eV_per_atom": -0.565, "structure_is_by_analogy": true}, {"formula": "HgCl", "space_group": "I4/mmm", "share_of_atoms": 0.154, "formation_energy_eV_per_atom": -0.738, "structure_is_from": "the Materials Project"}, {"formula": "PCl3", "space_group": "P2_12_12_1", "share_of_atoms": 0.061, "formation_energy_eV_per_atom": -0.875, "structure_is_by_analogy": true}], "energy_above_that_mixture_meV_per_atom": -15}, "notes_on_the_results": {"notes": ["A learned potential took the relaxation's first steps, and DFT finished it. Its relaxation looked for no distortion of lower symmetry, except any that an order of spins or orbitals brings. A separate calculation of its harmonic phonons, in the same method, gave an imaginary mode. That may mean that the crystal would distort at 0 K. These values are for the structure as given.", "Through its 2 P and 2 Cl, Hg1 shares edges with 2 Hg, and corners with 4 Hg (Hg–P/Cl–Hg 111 to 113°). Through its 1 P and 5 Cl, Hg2 shares edges with 4 Hg, and corners with 8 Hg (Hg–P/Cl–Hg 111 to 160°).", "The formation energy is relative to solid Hg, black P (measured enthalpies usually start from red P or else from white P, which lies higher) and Cl₂ molecules.", "Another structure of this formula, one built by analogy in space group P2_1/c, lies 2 meV per atom above the crystal, which counts as a tie, and its volume is about 2% larger.", "The relaxed crystal is itself among the listed phases, one from the Materials Project, and the Materials Project or the COD lists a sample in its space group.", "No moments survive from a start with parallel spins.", "The band gap is indirect, from a point near k = (0.96, 0, −0.65) to a point near k = (0.37, 0.02, −0.03). The least direct gap lies at a point near k = (0.47, 0, −0.04). Here k is in the reciprocal axes of the conventional cell."]}, "run_times": {"relaxation_and_ground_state": ["r²SCAN+rVV10 single point, 2 runs (10 atoms): 11 s (32 k-points) and 14 s (45 k-points, spin-polarised) on 4 vCPUs.", "r²SCAN+rVV10 relaxation, 2 runs (10 atoms): 10 s (175 k-points, 2 steps) and 11 s (45 k-points, 9 steps) on 16 vCPUs (AMD EPYC).", "r²SCAN+rVV10 single point with band energies, 3 runs (10 atoms, 45 k-points): from 7 s (bands at 72 k-points) to 12 s (bands at 108 k-points) on 16 vCPUs (AMD EPYC), summing to 27 s.", "r²SCAN+rVV10 single point with band energies (10 atoms, 45 k-points, bands at 17 k-points): 13 s on 4 vCPUs (AMD EPYC).", "r²SCAN+rVV10+SOC single point with band energies (10 atoms, 32 k-points, bands at 14 k-points): 8 s on 16 vCPUs (AMD EPYC).", "Together these used 17 vCPU-minutes."]}}